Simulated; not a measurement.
{"formula": "RaCu2O2", "space_group": "I4_1/amd", "property": "electric field gradients and quadrupole couplings", "method": {"name": "r²SCAN", "program": "dft", "known_error": "In our tests on 74 crystals, 83 quadrupole couplings of various elements lay typically 10% from the measured ones, and within 25% four times in five, though small ones can be far off."}, "notes": ["The gradients are for atoms at rest. Vzz is the tensor's principal value of largest size. A coupling is the size of eQVzz/h, for the isotope's tabulated quadrupole moment Q (Stone, IAEA, INDC(NDS)-0833, 2021).", "We haven't compared a gradient at Ra with measurement, so the known error doesn't cover it.", "The values leave out spin–orbit coupling.", "The remaining notes are on the crystal's structure and ground state.", "Nearly all the compounds of Ra from which the hull is built are copies of like elements' compounds, so a missing competing phase is likelier than usual.", "r²SCAN puts Cu's and Ag's filled d levels too high, so such a compound's gap is typically 0.8 to 1.5 eV too narrow, and can close."], "caution": "Some of these results are doubtful; see the notes after them.", "structure": {"origin_choice": 2, "cell": {"a": 5.858, "c": 10.182}, "sites": [["Ra", "4a", 0, 0.75, 0.125], ["Cu", "8d", 0, 0, 0.5], ["O", "8e", 0, 0.25, 0.1431]], "relaxed_in": "r²SCAN", "starting_structure": "a guess, made by putting other elements into another crystal's structure, with its cell estimated from like compounds, by learned potentials and a fit to DFT's volumes"}, "values": {"sites": {"Ra": {"Vzz_1e21_V_per_m2": -13.3, "asymmetry": 0.0}, "Cu": {"Vzz_1e21_V_per_m2": -9.86, "asymmetry": 0.5, "Vzz_axis": "towards a neighbouring O", "isotope": "63Cu", "quadrupole_coupling_size_MHz": 52.5, "highest_NQR_line_MHz": 27.3}, "O": {"Vzz_1e21_V_per_m2": -4.57, "asymmetry": 0.95, "isotope": "17O", "quadrupole_coupling_size_MHz": 2.83, "highest_NQR_line_MHz": 0.753}}}, "ground_state": {"method": "r²SCAN", "program": "dft", "energy_above_hull_meV_per_atom": 0, "magnetic_order": "none"}, "notes_on_the_results": {"notes": ["By Löwdin's projections, Cu's d orbitals hold 9.62 electrons, and dxy + dx²−y² − (dxz + dyz)/2 − dz² is +0.31, with z along the axis of Vzz. These counts move charge from anions to cations, so they compare only between sites with like neighbours, and to about 0.03 electron. A positive imbalance makes Vzz more positive, but uneven p orbitals, which aren't counted, often outweigh it.", "Where the asymmetry is near 1, Vzz's sign and axis say little."]}, "run_times": {"this_property": ["r²SCAN single point with electric field gradients (10 atoms, 245 k-points): 21 s on 4 vCPUs (Intel Xeon).", "r²SCAN single point (10 atoms, 245 k-points): 22 s on 4 vCPUs (Intel Xeon).", "Together these used 2.9 vCPU-minutes."]}}